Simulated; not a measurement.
{"series": "A molecule breaks one of a surface atom's bonds (the etchant: X₂; the proton's relay: none; the surface: Si₀.₅Ge₀.₅(100)-(2×1), with one X on each dimer atom; the site: atom 55, (*GeX)(*Si)₂SiX; the bond: to *GeX (a dimer bond); the atom's end groups: X; the atom's bonds to the solid: 3)", "what_changes": "the halogen X", "about": "These values are gathered from the members' own records, and the series may have further members that aren't given here. A pair of members is compared in the methods that have both. The methods disagree on it if two put it in opposite orders, each by more than any stated margin, and it's otherwise too close to tell if one is within that margin. Signs are counted likewise. A percentage is null where the mean size is within the margin. Agreement between methods doesn't show that they're right.", "quantities": [{"quantity": "the reaction energy, in eV", "methods_and_checks": [{"for": ["F"], "about": "Plane-wave PAW DFT on slabs in VASP 6.6.1, with no zero-point terms. A learned potential proposed the structures, r²SCAN+rVV10 converged them, and any other method is a single point on those. Where 17 saddles from the same search were set against experiments, mostly for small molecules on silicon and metals, r²SCAN+rVV10's energy from the gas was off by 0.38 eV on average (70% of their mean size), and too low in 16. Against seven measured activation energies of eliminations from silanes, halodisilanes and germanes in the gas, r²SCAN+rVV10 with zero-point terms was off by 0.18 eV on average (8%), and missed our mark on the changes between like reactions (0.28 eV off, or about 100% of their mean size). On those molecules ωB97M-V (7%) and CCSD(T) (5%) met our marks. The highest step of one atom's removal didn't predict the measured activation energies of eight whole etches of Si and SiO₂, and missed our mark. Three of those, all by halogens or their atoms, had a stage for which no path to a stable product was found, and the other five were off by 0.8 eV on average (about 80%). These checks, and any counts of repeated searches, are from calculations in our DFT code, another code. The quickest 26 of 28 steps that were searched afresh in both codes had the same sort of outcome, though in one a search found only a part of the path. Their r²SCAN+rVV10 barriers and other energies differed by a mean 0.018 eV (under 2%), and by at most 0.05 eV but for two reaction energies (0.13 and 0.28 eV), whose searches probably found different products. The other 2 weren't compared. RPBE has no dispersion term, so can put a state that dispersion binds, as it does a large adsorbed molecule, far too high. The methods' agreement is therefore also counted without it."}, {"for": ["Cl"], "about": "Plane-wave PAW DFT on slabs in VASP 6.6.1, with no zero-point terms. A learned potential proposed the structures, r²SCAN+rVV10 converged them, and any other method is a single point on those. Where 17 saddles from the same search were set against experiments, mostly for small molecules on silicon and metals, r²SCAN+rVV10's energy from the gas was off by 0.38 eV on average (70% of their mean size), and too low in 16. Against seven measured activation energies of eliminations from silanes, halodisilanes and germanes in the gas, r²SCAN+rVV10 with zero-point terms was off by 0.18 eV on average (8%), and missed our mark on the changes between like reactions (0.28 eV off, or about 100% of their mean size). On those molecules ωB97M-V (7%) and CCSD(T) (5%) met our marks. The highest step of one atom's removal didn't predict the measured activation energies of eight whole etches of Si and SiO₂, and missed our mark. Three of those, all by halogens or their atoms, had a stage for which no path to a stable product was found, and the other five were off by 0.8 eV on average (about 80%). These checks, and any counts of repeated searches, are from calculations in our DFT code, another code. The quickest 26 of 28 steps that were searched afresh in both codes had the same sort of outcome, though in one a search found only a part of the path. Their r²SCAN+rVV10 barriers and other energies differed by a mean 0.018 eV (under 2%), and by at most 0.05 eV but for two reaction energies (0.13 and 0.28 eV), whose searches probably found different products. The other 2 weren't compared. RPBE has no dispersion term, so can put a state that dispersion binds, as it does a large adsorbed molecule, far too high. The methods' agreement is therefore also counted without it. A value “on a cluster” is a hybrid's on the slab, corrected to the named method on a cluster that is cut from it, and so isn't independent of that hybrid's."}], "members": [{"member": "F", "note": "Its own record lists a doubt. A search for the etchant's first reaction there has a record of its own.", "r²SCAN+rVV10": -7.74, "HSE06-D3(BJ)": -7.46, "rev-vdW-DF2": -7.26, "RPBE": -6.58}]}]}